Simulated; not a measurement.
{"formula": "Ag2CuPuCl8", "space_group": "P-1", "property": "orbital make-up of the electronic states", "method": {"name": "r²SCAN+U+rVV10 (U = 3 eV on Cu), with Löwdin's projections of the states", "program": "our DFT code", "known_error": "In our tests on eleven compounds of Cr to Ni, VASP's U, which acts on other orbitals than our DFT code's, gave the d states 1 to 9 points more of the valence edge, in one made the lowest empty state another band's, and moved the d states' centre up by up to 0.4 eV and the anion's p down by up to 0.6 in the five where those were compared, while another choice of orbitals often changes a share by 10 to 60% of itself."}, "notes": ["Our DFT code projects the states on free atoms' orbitals, made orthogonal by Löwdin's method, and our own script averages over energy, so counts and shares are approximate.", "A shell's centre is the mean energy of the middle 80% of its filled states, over all its element's atoms, and its marks are the means around their 10% and 90% points. Its count includes its share of the bonds, so a formally empty shell has one too.", "Energies are from the valence-band top, and states are counted down to −12 eV, or −17 for Pu 6d and Cl 3p. A shell may have gaps between its marks, so its centre is a mean and needn't be a level. Weight in a distant band can pull a mark far out, and the centre too.", "The U lowers the filled states of the shell that it acts on and raises the empty ones, so these figures depend on its size.", "In reality the 5f states of Pu are much changed by spin–orbit coupling and by correlation, which are left out, so their figures are only a rough guide.", "The shares of the highest filled and the lowest empty state are means over any states that are degenerate with them. Those within 0.3 eV can differ, since a flatter band nearby can outweigh that state.", "The rest of the states lies in shells that aren't named, such as most elements' outer s, or in no orbital, as between the atoms. Most metals' empty p shells aren't projected on, so their neighbours' counts and shares take in part of that weight.", "The d shell of Pu is wide enough to take in part of the neighbours' states, so its weight in the filled states can be too high.", "The remaining notes are on the crystal's structure and ground state.", "A partly filled 5f shell has several states in r²SCAN, and a calculation can end in one that is up to 0.1 eV per atom above the lowest, with another gap and another ranking of the magnetic orders.", "r²SCAN puts the filled 5f levels of plutonium too high and the empty ones too low, so the real gap may be much wider than r²SCAN's, as it was by 1.5 to 2 eV in our tests of three dioxides.", "r²SCAN+U+rVV10 can choose the wrong magnetic order, or give one to a crystal that really has none.", "Where Cu is beyond divalent, the gap and the moments can be false: r²SCAN with a U gave both to LaCuO₃, whose films are paramagnetic metals (Wang et al., arXiv:2504.07369, 2025)."], "caution": "The crystal's structure or ground state is in some doubt; see the notes after the results.", "values": {"filled_shells": {"Ag 4d": {"electrons_per_atom": 9.8, "centre_eV": -2.02, "lower_mark_eV": -3.7, "upper_mark_eV": -0.5}, "Cu 3d": {"electrons_per_atom": 9.4, "centre_eV": -3.54, "lower_mark_eV": -4.9, "upper_mark_eV": -1.8}, "Pu 6d": {"electrons_per_atom": 2.1, "centre_eV": null, "lower_mark_eV": null, "upper_mark_eV": -1.9}, "Pu 5f": {"electrons_per_atom": 4.9, "centre_eV": -1.64, "lower_mark_eV": -3.0, "upper_mark_eV": -0.7}, "Cl 3p": {"electrons_per_atom": 5.4, "centre_eV": -2.74, "lower_mark_eV": -4.4, "upper_mark_eV": -0.8}}, "shares_within_0.3_eV_of_the_valence_band_top_percent": {"Cl 3p": 49, "Ag 4d": 40, "Pu 5f": 5, "Cu 3d": 3, "Pu 6d": 1, "the rest": 2}, "shares_within_0.3_eV_of_the_conduction_band_bottom_percent": {"Pu 5f": 58, "Cl 3p": 21, "Cu 3d": 15, "Ag 4d": 3, "Pu 6d": 1, "the rest": 3}, "shares_of_the_highest_filled_state_percent": {"Cl 3p": 51, "Ag 4d": 41, "Cu 3d": 3, "Pu 5f": 2, "Pu 6d": 1, "the rest": 2}, "shares_of_the_lowest_empty_state_percent": {"Pu 5f": 87, "Cl 3p": 9, "Ag 4d": 1, "Cu 3d": 1, "the rest": 2}}, "structure": {"cell": {"a": 6.005, "b": 6.265, "c": 7.662, "alpha": 87.71, "beta": 88.53, "gamma": 86.21}, "sites": [["Ag", "2i", 0.5033, 0.5114, 0.2253], ["Cu", "1a", 0, 0, 0], ["Pu", "1b", 0, 0, 0.5], ["Cl", "2i", 0.2141, 0.1504, 0.7667], ["Cl", "2i", 0.2555, 0.1546, 0.256], ["Cl", "2i", 0.2303, 0.6907, -0.0014], ["Cl", "2i", 0.257, 0.6509, 0.5018]], "relaxed_in": "r²SCAN+U+rVV10 (U = 3 eV on Cu)", "starting_structure": "a calculated one from the Alexandria database"}, "ground_state": {"method": "r²SCAN+U+rVV10", "program": "our DFT code", "energy_above_hull_meV_per_atom": 36, "magnetic_order": "antiferromagnetic"}, "notes_on_the_results": {"notes": ["Part of Pu 6d lies far down, among the s bands, which pull its lower mark down to −15.2 eV, and can pull its centre too, which comes out at −6.26 eV, so neither is given as a value.", "The remaining notes are on the crystal's structure and ground state.", "The crystal's relaxation moved far from the starting structure.", "The ground state's moments on plutonium are the spins alone, without the orbital moments that spin–orbit coupling brings. The real moments on plutonium, and their order, may be quite different, or they may vanish.", "The electrons with a U may settle in several states, and this is the lowest that a search found in this cell."]}, "run_times": {"this_property": ["Our DFT code, r²SCAN+U+rVV10 single point with density of states (24 atoms, 60 k-points, 360-point k-mesh for the density of states, spin-polarised): 4.8 min on 16 vCPUs (Intel Xeon)."]}}